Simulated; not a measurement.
{"formula": "Pr3SiN3Se2", "space_group": "R-3", "property": "effective masses", "method": {"name": "r²SCAN without spin–orbit coupling or phonons, as the bare bands' conductivity masses, averaged over each edge's carriers at 300 K", "program": "Our DFT code and BoltzTraP2 26.3.1"}, "notes": ["A carrier's mass is the harmonic mean over directions.", "The distance to the next band is the least at one k-point, among the states within 0.1 eV of the edge.", "Real 4f levels, which are left out, can lie within the gap, and then take the place of a band edge.", "Coordinates of k are in the reciprocal axes of the conventional cell.", "The remaining notes are on the crystal's structure and ground state.", "Pr is calculated as trivalent, with its 4f electrons held in the core, so their moment and levels are left out. Its PAW file is pslibrary's, regenerated with an added f projector that was set by agreement with VASP.", "The gap in r²SCAN is usually too narrow, but the 4f levels that are left out, above all Pr's and Tb's, can really lie inside a wide gap, and make the real one narrower still."], "caution": "Some of these results are doubtful; see the notes after them.", "structure": {"cell": {"a": 19.085, "c": 10.568}, "sites": [["Pr", "18f", 0.0132, 0.1481, 0.1112], ["Pr", "18f", 0.0185, 0.2524, 0.805], ["Pr", "18f", 0.0691, 0.8463, 0.5414], ["Si", "18f", 0.006, 0.0932, 0.7054], ["N", "18f", 0.0059, 0.0915, 0.325], ["N", "18f", 0.0083, 0.1196, 0.8679], ["N", "18f", 0.0196, 0.1778, 0.6254], ["Se", "18f", 0.0401, 0.2925, 0.2889], ["Se", "18f", 0.0407, 0.5408, 0.6656]], "relaxed_in": "r²SCAN", "starting_structure": "a measured one from the Crystallography Open Database"}, "values": {"electron_mass_mₑ": 2.6, "electron_masses_by_direction_mₑ": {"in the ab plane": 2.2, "along c": 4.0}, "electron_density_of_states_mass_mₑ": 3.4, "effective_density_of_conduction_states_at_300_K_per_cm3": 1.6e+20, "conduction_bottom_at": "near k = (0, 0, 0.27)", "distance_to_the_next_conduction_band_eV": 0.08, "hole_mass_mₑ": 9.5, "hole_masses_by_direction_mₑ": {"in the ab plane": 8.0, "along c": 15}, "hole_density_of_states_mass_mₑ": 12, "effective_density_of_valence_states_at_300_K_per_cm3": 1e+21, "valence_top_at": "zone-boundary point k = (0.5, 0, 0.5)", "distance_to_the_next_valence_band_eV": 0.0}, "ground_state": {"method": "r²SCAN", "program": "our DFT code", "energy_above_hull_meV_per_atom": 0, "magnetic_order_without_4f_moments": "none"}, "notes_on_the_results": {"on_the_method": {"known_error": "We have no test on bands as narrow as its holes', whose masses depend strongly on the functional, and whose real carriers often hop as small polarons."}}, "run_times": {"this_property": ["Our DFT code, r²SCAN single point with band energies, 7 runs (54 atoms, 3×3×3 k-mesh): from 16 s (bands at 2 k-points) to 3.9 min (bands at 320 k-points) on 16 vCPUs (AMD EPYC), summing to 14 min.", "BoltzTraP2, band interpolation and Boltzmann transport (54 atoms, 18 bands, 391 irreducible k-points): 8 s on 4 vCPUs (AMD EPYC).", "Together these used 3.6 vCPU-hours."]}}